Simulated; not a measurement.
{"formula": "BaTeS3", "space_group": "Pna2_1", "property": "Bader charges", "method": {"name": "r²SCAN+rVV10, with Bader's analysis of the density", "program": "our DFT code", "known_error": "In our tests on over 100 crystals, our DFT code's and VASP's mean charges of an element differed by 0.01 e in the median, and by about 0.3 e at most, in perchlorates, where our DFT code's match a calculation with all the electrons."}, "notes": ["A Bader charge is not an oxidation state: in a salt it's usually smaller, and in an alloy it also counts how the atoms share the space.", "Our own script averages the atoms' charges, and gives any maximum of the density on a bond between two like atoms of a non-metal or metalloid to those atoms.", "The values leave out spin–orbit coupling.", "The remaining notes are on the crystal's structure and ground state.", "The gap in r²SCAN+rVV10 is typically 20 to 30% too narrow, by our tests.", "With spin–orbit coupling a gap in r²SCAN+rVV10 is usually too narrow, so it needn't be nearer the real one than the gap without."], "caution": "The crystal's structure or ground state is in some doubt; see the notes after the results.", "values": {"mean_charges_e": {"Ba": 1.54, "Te": 1.22, "S": -0.92}, "mean_basin_volumes_Å3": {"Ba": 27.4, "Te": 21.5, "S": 31.2}}, "structure": {"cell": {"a": 7.886, "b": 6.919, "c": 10.451}, "sites": [["Ba", "4a", 0.1011, 0.041, 0], ["Te", "4a", 0.0539, 0.5334, 0.2191], ["S", "4a", 0.0012, 0.4054, 0.5002], ["S", "4a", 0.181, 0.8244, 0.2909], ["S", "4a", 0.2003, 0.8348, 0.7032]], "relaxed_in": "r²SCAN+rVV10", "starting_structure": "a calculated one from the Alexandria database"}, "ground_state": {"method": "r²SCAN+rVV10", "program": "our DFT code", "energy_above_hull_meV_per_atom": 12, "magnetic_order": "none"}, "notes_on_the_results": {"notes": ["The remaining notes are on the crystal's structure and ground state.", "The crystal lies 12 meV per atom above another structure of this formula, one from the Materials Project in space group Pnma."]}, "run_times": {"this_property": ["Our DFT code, r²SCAN+rVV10 single point with Bader charges (20 atoms, 72 k-points): 22 s on 16 vCPUs (AMD EPYC)."]}}